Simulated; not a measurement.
{"formula": "CaCl2", "space_group": "Pbcn", "property": "band gap under pressure", "method": {"name": "r²SCAN+rVV10, from cells of slightly less and more volume with the shape and atoms relaxed, at 0 K", "program": "dft", "known_error": "In our tests of r²SCAN on nine mostly stiff crystals without moments, the gap's dE/d ln V was on average 1.0 eV from the measured one and its dE/dP 7 meV per GPa, though a soft crystal's error per GPa can be many times that."}, "notes": ["The remaining notes are on the crystal's structure and ground state.", "A real form can lie above another if it is made at high pressure or temperature. DFT can also misrank two forms, as r²SCAN puts rutile above anatase, and hcp Co above bcc.", "The gap of a halide in r²SCAN+rVV10 is typically 25 to 35% too narrow, by our tests."], "caution": "Some of these results are doubtful; see the notes after them.", "values": {"gap_slope_with_pressure_meV_per_GPa": -10.8, "gap_slope_with_log_volume_eV": 0.36, "least_direct_gap_slope_with_log_volume_eV": 0.16, "hydrostatic_bulk_modulus_GPa": 33.7}, "structure": {"cell": {"a": 6.232, "b": 7.613, "c": 6.883}, "sites": [["Ca", "4c", 0, 0.1523, 0.25], ["Cl", "8d", 0.2408, 0.107, 0.5772]], "relaxed_in": "r²SCAN+rVV10", "starting_structure": "a calculated one from the Materials Project"}, "ground_state": {"method": "r²SCAN+rVV10", "program": "dft", "energy_above_hull_meV_per_atom": 8, "band_gap_eV": 6.15, "magnetic_order": "none"}, "notes_on_the_results": {"notes": ["With 2% less and more volume (steps of 0.02 in ln V), and the shape and atoms relaxed, the pressure changes by +0.70 and −0.64 GPa, which is a bulk modulus of 33.7 GPa. Each 1% of volume changes a by 0.40%, b by 0.30% and c by 0.29%.", "The r²SCAN+rVV10 gap changes by −9 meV when squeezed and by +5 meV when stretched, so dE/d ln V is 0.36 eV and dE/dP is −10.8 meV per GPa. The two sides differ, so that slope is rough.", "The least direct gap changes by −5 meV when squeezed and by +1 meV when stretched, so its dE/d ln V is 0.16 eV and its dE/dP is −4.8 meV per GPa. The two sides differ, so that slope is rough.", "A slope of under 1 eV in the volume is within the method's error, so even its sign is unsure.", "The remaining notes are on the crystal's structure and ground state.", "The crystal lies 8 meV per atom above another structure of this formula, one built by analogy in space group Pbca."]}, "run_times": {"this_property": ["r²SCAN+rVV10 relaxation in a fixed cell, 6 runs (12 atoms, 120 k-points): from 9 s (1 step) to 15 s (3 steps) on 16 vCPUs (AMD EPYC), summing to 68 s.", "r²SCAN+rVV10 single point with band energies, 3 runs (12 atoms, 36 k-points): from 10 s (bands at 50 k-points) to 13 s (bands at 49 k-points) on 16 vCPUs (AMD EPYC), summing to 33 s.", "Together these used 27 vCPU-minutes."]}}